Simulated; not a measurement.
{"formula": "Na2Ga2GeO6", "space_group": "C2/m", "property": "point defect", "of": {"defect": "N on O's site", "site": ["O", "4i", 0.254, 0, 0.3145]}, "method": {"name": "r²SCAN supercell at one k-point, searched from several starting structures in PBEsol, corrected for its size, and set against HSE06's band edges", "program": "VASP 6.6.1, with our DFT code for the band edges and the permittivity, and pydefect 0.10.1 for the correction", "known_error": "Twenty-four acceptors' levels were 0.26 eV from measured ones on average, and mostly too deep; formation energies were 0.5 eV off for Schottky and Frenkel pairs, nearly all in halides, and a like calculation of neutral oxygen vacancies was 0.8 eV off."}, "notes": ["N₂ and O₂ are taken as no richer than at 1000 K and 1 bar, and all else is at 0 K.", "Each charge's spin was chosen at a k-point that splits degenerate levels, and in PBEsol unless another came close there, so a higher one may be the true one. Only the nearest neighbours are listed, so longer bonds may be left out. HSE06 often makes so wide a gap too narrow, by a few tenths of an eV or, in the widest, by over 2 eV, so levels may lie further from one edge or both than is given, and one just inside the true gap may be missed. The edges' error also passes into the formation energies of charged states, and of those with a shallow or localised carrier.", "The remaining notes are on the crystal's structure and ground state.", "The gap in r²SCAN is typically 20 to 30% too narrow, by our tests."], "values": {"host_band_gap_eV": 5.15, "stable_charges": [1, 0, -1], "transition_levels": [{"charges": "+1/0", "above_valence_band_eV": 1.05, "below_conduction_band_eV": 4.1}, {"charges": "0/-1", "above_valence_band_eV": 2.29, "below_conduction_band_eV": 2.87}], "formation_energy_with_fermi_level_at_valence_band_top_eV": {"+1": 2.24, "0": 3.29, "-1": 5.58}, "formation_energy_with_fermi_level_in_mid_gap_eV": 3.0, "growth_for_these_energies": {"favours_the_defect": "most", "chemical_potentials_from_elements_at_0_K_eV": {"N": -1.03, "O": -2.85}, "in_equilibrium_with": ["the phases into which the crystal would decompose, in its place", "elemental Ge", "N₂ gas at 1000 K and 1 bar", "solid NaGaO₂ from the Materials Project", "solid NaGaGeO₄ (structure by analogy)"]}, "unpaired_electrons": {"+1": 2, "0": 1, "-1": 0}, "capture_of_a_carrier": {"charge_before": 0, "captures": "electron", "zero_phonon_line_eV": 2.86, "relaxation_energy_eV": 1.15, "mean_phonon_energy_meV": 64, "huang_rhys_factor": 17.9, "classical_barrier_to_nonradiative_capture_eV": 0.65, "emission_peak_if_radiative_eV": 1.72, "emission_width_at_300_K_eV": 0.69}}, "structure": {"cell": {"a": 5.074, "b": 8.725, "c": 5.719, "beta": 107.57}, "sites": [["Na", "4g", 0, 0.1696, 0], ["Ga", "4h", 0, 0.3344, 0.5], ["Ge", "2c", 0, 0, 0.5], ["O", "4i", 0.254, 0, 0.3145], ["O", "8j", 0.222, 0.1626, 0.6887]], "relaxed_in": "r²SCAN", "starting_structure": "a calculated one from the Alexandria database"}, "ground_state": {"method": "r²SCAN", "program": "our DFT code", "energy_above_hull_meV_per_atom": 12, "magnetic_order": "none"}, "notes_on_the_results": {"notes": ["Charges from +1 to −1 were calculated, in a supercell of 88 atoms whose images lie 10.1 Å apart. There, at one mean-value k-point, away from Γ, VASP relaxed ten defect structures with PBEsol, and then, with r²SCAN, the best at each charge that the defect held. A relaxation stops, often at its first step in the second functional, once it is predicted to gain under 4 meV more in the first or 8 meV in the second, and that gain is counted. One that runs out of steps may have up to 50 meV left. The size correction (after Kumagai and Oba) uses a static permittivity of 5.2 to 11.1 by axis. Of two sites it is on the one that is lowest at a charge of −1, by 0.12 eV in PBEsol. Its other charges were started only there, and on another site its levels may differ.", "Aligned by the mean electrostatic potential, HSE06's valence-band top lies 0.80 eV below r²SCAN's, and its conduction-band bottom 0.28 eV above r²SCAN's, whose gap is 4.07 eV with the supercell's settings. Unless it is said below, a deep level stays put while those edges move, so its depth changes by that edge's shift.", "At a charge of −1, it has 1 Ge at 1.87 Å, 2 Ga at 1.94 Å and 2 Na at 2.36 Å, where O had 1 Ge at 1.90 Å, 2 Ga at 1.99 Å and 2 Na at 2.38 Å. At a charge of 0, with one unpaired electron and 69% of the atoms' spin on one N, it has 1 Ge at 1.91 Å, 2 Ga at 1.97 Å and 2 Na at 2.49 Å, where O had 1 Ge at 1.90 Å, 2 Ga at 1.99 Å and 2 Na at 2.38 Å. At a charge of +1, with two unpaired electrons and 59% of the atoms' spin on one N, it has 1 Ge at 1.95 Å, 2 Ga at 2.06 Å and 2 Na at 2.53 Å, where O had 1 Ge at 1.90 Å, 2 Ga at 1.99 Å and 2 Na at 2.38 Å.", "These energies put the crystal 12 meV per atom above its competing phases of other formulas, which is within the functional's error, so it is taken as level with them, which narrows the chemical potentials' range or fixes them.", "At a charge of 0 the defect can capture an electron from the conduction-band bottom, which frees 2.86 eV. The atoms then move, by 1.6 amu^½ Å in mass-weighted distance, and give 1.15 eV to phonons, so the emission peaks at 1.72 eV. Of that relaxation, 0.41 eV is the correction for the cell's size, mostly for the ions' polarisation beyond it. The motion and its forces are only those within the cell. By the forces that set off that motion, the phonons' mean energy is 64 meV, and so the Huang–Rhys factor is 18. That makes the band 0.64 eV wide at half its height in the cold, and 0.69 eV at 300 K. The two states' parabolas cross 0.65 eV up, which is the classical barrier to capture without light. Any error in HSE06's gap passes into these energies. Stiff modes rule the phonons' mean energy, so the Huang–Rhys factor is a lower bound. In our tests in GaN, this method's emission peaks were 0.15 to 0.9 eV too low."]}, "run_times": {"this_property": ["Our DFT code, r²SCAN single point (11 atoms, 84 k-points): 10 s on 4 vCPUs (Intel Xeon).", "Our DFT code, HSE06 single point with band energies (11 atoms, 45 k-points, bands at 3 k-points): 18 s on 16 vCPUs (AMD EPYC).", "Our DFT code, r²SCAN single point with band energies (11 atoms, 180 k-points, bands at 4 k-points): 20 s on 4 vCPUs (Intel Xeon).", "Our DFT code, r²SCAN DFPT Γ-point phonons, permittivity and Born charges with their ground state (11 atoms, 84 k-points, further k-points of its own for the field's response): 32 s on 16 vCPUs (Intel Xeon).", "pydefect, finite-size charge corrections, 12 runs: 2 to 4 s each on 4 vCPUs (Intel Xeon), summing to 34 s.", "Its runs, timed or not, include those on the perfect crystal, and any on an element, but not those behind its hull of competing phases."]}}